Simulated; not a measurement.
{"formula": "NaAgSnCl4", "space_group": "Imma", "property": "Mössbauer parameters", "of": {"nucleus": "119Sn"}, "method": {"name": "r²SCAN+rVV10", "program": "dft", "known_error": "In our tests its isomer shifts missed 27 measured ones by 0.12 mm/s on average, and its splittings were typically a quarter off, and too large for tin(II)."}, "notes": ["The parameters are for atoms at rest. Velocities are for the γ ray of 23.87 keV. The splitting has the sign of eQVzz, for the excited level's tabulated quadrupole moment Q of −132 mb (Stone, IAEA, INDC(NDS)-0833, 2021).", "The isomer shift is against CaSnO₃ or SnO₂, from the density at the nucleus by a straight line that is fitted to the measured shifts of 27 sites. How well it ranks similar crystals hasn't been tested.", "Spin–orbit coupling is left out, which can move the gradients at and beside Sn. In our tests it moved some heavy elements' by next to nothing, and Bi's in Bi₂Se₃ by over half.", "The remaining notes are on the crystal's structure and ground state.", "r²SCAN+rVV10 puts Cu's and Ag's filled d levels too high, so such a compound's gap is typically 1 to 2 eV too narrow, and can close."], "values": {"sites": {"Sn": {"isomer_shift_mm_per_s": 4.39, "quadrupole_splitting_mm_per_s": 0.33, "Vzz_1e21_V_per_m2": -3.69, "asymmetry": 0.69, "Vzz_axis": "at 13° to its shortest bond (to Cl)"}}}, "structure": {"cell": {"a": 7.913, "b": 8.373, "c": 11.255}, "sites": [["Na", "4c", 0.25, 0.25, 0.25], ["Ag", "4e", 0, 0.25, 0.6527], ["Sn", "4a", 0, 0, 0], ["Cl", "8h", 0, 0.0216, 0.2491], ["Cl", "8i", 0.2461, 0.25, 0.001]], "relaxed_in": "r²SCAN+rVV10", "starting_structure": "a calculated one from the Alexandria database"}, "ground_state": {"method": "r²SCAN+rVV10", "program": "dft", "energy_above_hull_meV_per_atom": 62, "magnetic_order": "none"}, "notes_on_the_results": {"notes": ["By Löwdin's projections, Sn's valence shell holds 1.95 s and 1.32 p electrons, of which the p orbital along the axis of Vzz holds 0.46 electrons, and the two across it 0.43 each on average. These counts move charge from anions to cations, so they compare only between sites with like neighbours, and to about 0.03 electron. In our tests an imbalance of under 0.2 electron followed the gradient poorly. In a few test crystals an s electron was worth about +3.6 mm/s of shift, and a p electron −0.4."]}, "run_times": {"this_property": ["r²SCAN+rVV10 single point with electric field gradients (14 atoms, 5×5×5 k-mesh): 9 s on 16 vCPUs (Intel Xeon).", "r²SCAN+rVV10 single point (14 atoms, 5×5×5 k-mesh): 15 s on 16 vCPUs (Intel Xeon).", "Together these used 6.4 vCPU-minutes."]}}